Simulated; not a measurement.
{"formula": "SrCeN2", "space_group": "R-3m", "property": "electronic permittivity and Born charges", "method": {"name": "HSE06 perturbation theory, with the ions held, on the structure from r²SCAN", "program": "dft", "known_error": "In our tests of HSE06 on 19 crystals without moments, the electronic permittivity was typically 2% from the measured one, and at worst 35% too low."}, "notes": ["The indices and the reflectance, at normal incidence, hold well below the gap and above the vibrations, and the polarisability is by Clausius and Mossotti's relation. A single permittivity is a mean over directions, and the single index and the reflectance follow from the mean electronic permittivity. The principal indices are listed lowest first, and the birefringence is their spread.", "Tensors have x along a and y in the plane of a and b, and a Born tensor is that of the atom at its site's listed position, with a row for each direction of the field.", "The structure's stability wasn't tested in HSE06.", "The remaining notes are on the crystal's structure and ground state.", "The gap in r²SCAN is typically 20 to 30% too narrow, by our tests."], "caution": "Some of these results are doubtful; see the notes after them.", "structure": {"cell": {"a": 3.638, "c": 17.948}, "sites": [["Sr", "3a", 0, 0, 0], ["Ce", "3b", 0, 0, 0.5], ["N", "6c", 0, 0, 0.2357]], "relaxed_in": "r²SCAN", "starting_structure": "a measured one from the Crystallography Open Database"}, "values": {"electronic_permittivity": 7.23, "refractive_index": 2.69, "principal_refractive_indices": [2.475, 2.791, 2.791], "birefringence": 0.316, "reflectance_below_the_gap": 0.21, "electronic_polarisability_Å3_per_formula_unit": 11.1, "electronic_permittivity_tensor": [[7.79, 0, 0], [0, 7.79, 0], [0, 0, 6.13]], "born_charges_e": [{"site": "Sr", "mean": 2.63, "tensor": [[2.27, 0, 0], [0, 2.27, 0], [0, 0, 3.34]]}, {"site": "Ce", "mean": 5.17, "tensor": [[6.15, 0, 0], [0, 6.15, 0], [0, 0, 3.21]]}, {"site": "N", "mean": -3.9, "tensor": [[-4.21, 0, 0], [0, -4.21, 0], [0, 0, -3.28]]}]}, "ground_state": {"method": "r²SCAN", "program": "dft", "energy_above_hull_meV_per_atom": 0, "magnetic_order": "none"}, "notes_on_the_results": {"notes": ["The field's first k-mesh was too coarse, so HSE06's response is from a finer one.", "Where the gap without exact exchange is narrow or closed, as it is here, HSE06's electronic permittivity can be far off."]}, "run_times": {"this_property": ["HSE06 single point (4 atoms, 64 k-points): 10 s on 16 vCPUs (AMD EPYC).", "HSE06 DFPT permittivity and Born charges with their ground state, 2 runs (4 atoms): 93 s (64 k-points) and 6.9 min (256 k-points, 256-point k-mesh for the field's response in a reduced basis, 1,176-point k-mesh for the sum of the electric susceptibility, 48-point k-mesh for the exact exchange in that response) on 16 vCPUs.", "Together these used 2.3 vCPU-hours."]}}